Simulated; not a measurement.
{"step": "CH2N* → HCN* + H*", "face": "Mo₅Si₃(110)", "about": "Part of a network of reactions for the thermal atomic layer deposition of Mo5Si3 on itself. The slab was cut from the crystal at rev-vdW-DF2's lattice (a = 9.661, c = 4.905 Å), and is 6.8 Å thick, with its lowest 39% of atoms held and Si outermost. In rev-vdW-DF2 it had the lowest surface energy of 18 endings of 3 low-index faces that aren't polar, each in its smallest cell, at chemical potentials midway between those of the film's equilibria with its two neighbouring solids. In rev-vdW-DF2's tests of this slab with Cl, CO and an adatom, a finer k-mesh than the energies' moved an energy of adsorption by up to 0.01 eV (0.7%), a wider cell (where the site was the same) by 0.010 eV (0.5%), and more held layers by 0.11 eV (5.8%), where the percentages are of those energies' mean size.", "method": "Plane-wave PAW DFT in our DFT code. rev-vdW-DF2 made the structures and vibrations, from starts that learned potentials proposed, and r²SCAN+rVV10, optB88-vdW and RPBE are single points on those structures. optB88-vdW is close kin to rev-vdW-DF2, so their agreement shows little, and RPBE has no dispersion, so it binds large fragments too weakly. A star marks what is adsorbed. Each fragment is alone in its cell on a clean face, where a film that grows is crowded and rough. Energies are electronic, with no zero-point energy unless they say so. The slab is Mo30Si24, with its lowest 21 atoms held, in a cell of 1.01 nm² by 22.5 Å, with a dipole correction. Its k-mesh is 2×2 shifted for structures and 3×3 for energies, which are extrapolated from a Gaussian smearing of 0.2 eV. Each energy had a search for lower electronic states. rev-vdW-DF2's also tested for a magnet, and the other methods have spin only where it found one. Wavenumbers are with the slab held still, so by the reduced mass the stretch of a bond to one of its atoms is too low, by up to about half where that atom is much the lighter. Reactants and products are each at their lowest found, and apart, from runs that aren't among those timed here. Atoms count as bonded within 1.22 times the sum of their covalent radii plus 0.1 Å, and hollows of different stacking aren't told apart.", "search": "The learned potential PET-MAD began 18 scans and 40 guesses with the bonds half made, and refined the lowest, which it also tried at 24 other places. Another learned potential climbed from 32 copies of the lowest tops. DFT tried 2 of the lowest paths, and a lower one may exist. Moves between sites and conformers are taken to be faster than the step. One calculator jumped between all these structures, which is the likely cause of any warning on its trajectory's energy.", "known_errors": ["Against 15 barriers of small molecules on Ru, Rh, Ir and NiAl, derived from measurements (three are those of functionals that match molecular beams, one of them RPBE), the mean absolute error was 0.41 eV (46% of the mean size) in rev-vdW-DF2, 0.50 (55%) in r²SCAN+rVV10, 0.35 (39%) in optB88-vdW and 0.16 (18%) in RPBE. On average rev-vdW-DF2 put the 7 from the gas 0.56 eV (77%) too low, the 5 splittings on the surface 0.29 eV (31%) too low and the 3 recombinations 0.28 eV (22%) too high. In rev-vdW-DF2, 29 differences between them of over 0.2 eV (0.87 on average) were 58% off, and 86% had the right sign. So rev-vdW-DF2 missed our pass mark (0.2 eV and 25%, with differences under 50% off and 85% right in sign). RPBE met it. Trends between faces are barely tested. No measured case had a halogen, a precursor or a large ligand, or was on Mo or a silicide.", "A random 162 steps were searched again on PET-MAD alone, about three times as hard and from another seed. In rev-vdW-DF2 its top was over 0.1 eV lower (about 14% of a typical barrier) in 24, and that much higher in 11. Only 10 of the lower ones were converged saddles that lead to the products, and those were at most 0.5 eV lower.", "As a test of the program alone, VASP made r²SCAN+rVV10 single points on the same structures for 1099 steps of smaller fragments without spin. Its barriers differed from our DFT code's by a mean 0.004 eV (0.6% of their mean size), and by at most 0.03."], "outcome": "The top is a saddle that was converged on DFT's forces, with a negative curvature along its mode. DFT relaxations from its two sides gave the structures before and after it. Those could stop at 0.05 eV/Å, so either may be a shelf and no true minimum.", "top_above_the_reactants_eV": {"rev-vdW-DF2": 1.13, "r²SCAN+rVV10": 1.15, "optB88-vdW": 1.18, "RPBE": 1.15, "range": "0.05 eV, 4% of their mean size (0.05 eV without RPBE)"}, "reaction_energy_eV": {"rev-vdW-DF2": 0.43, "r²SCAN+rVV10": 0.41, "optB88-vdW": 0.46, "RPBE": 0.45, "range": "0.05 eV, 11% of their mean size (0.05 eV without RPBE)", "signs": "agree"}, "rates": {"about": "By transition-state theory, at kT/h over the highest in free energy of the top and the two sides, with no tunnelling, diffusion or count of equivalent paths. Where two fragments meet, a constant is per site, and is to be multiplied by both coverages. The adsorbate's atoms vibrate harmonically on a rigid slab, with imaginary modes and those under 50 cm⁻¹ raised to that, which understates the entropy of what is loosely bound.", "°C": [200, 300, 400], "forward": {"rev-vdW-DF2_zero_point_change_to_the_top_eV": -0.17, "rev-vdW-DF2_prefactor_over_the_top_at_300_°C_per_s": "1.0e+13", "log10_rate_constant_per_s": {"rev-vdW-DF2": [2.8, 4.6, 5.9], "r²SCAN+rVV10": [2.5, 4.4, 5.8], "optB88-vdW": [2.2, 4.2, 5.6], "RPBE": [2.5, 4.4, 5.8], "range": [0.6, 0.4, 0.3], "range_without_RPBE": [0.6, 0.4, 0.3]}}, "backward": {"rev-vdW-DF2_zero_point_change_to_the_top_eV": -0.02, "rev-vdW-DF2_prefactor_over_the_top_at_300_°C_per_s": "7.1e+12", "log10_rate_constant_per_s": {"rev-vdW-DF2": [5.5, 6.9, 7.8], "r²SCAN+rVV10": [5.1, 6.4, 7.4], "optB88-vdW": [5.4, 6.7, 7.7], "RPBE": [5.5, 6.8, 7.7], "range": [0.4, 0.5, 0.4], "range_without_RPBE": [0.4, 0.5, 0.4]}}}, "in_rev-vdW-DF2": {"apart": {"CH2N*": "C to 1 Mo; N to 2 Mo and 1 Si", "HCN*": "C to 2 Mo; N to 2 Mo and 1 Si", "H*": "H to 2 Mo"}, "along_the_path": {"before": {"eV_against_the_top_on_the_structures_mesh": -1.11, "parting_C1–H2_Å": 1.09, "bonded": "C to 1 Mo; N to 2 Mo and 1 Si"}, "top": {"eV_against_the_top_on_the_structures_mesh": 0.0, "parting_C1–H2_Å": 1.9, "bonded": "C to 2 Mo; H to 1 Mo; N to 2 Mo and 1 Si"}, "after": {"eV_against_the_top_on_the_structures_mesh": -0.09, "parting_C1–H2_Å": 2.39, "bonded": "C to 2 Mo; H to 1 Mo and 1 Si; N to 2 Mo and 1 Si"}}, "at_the_top": {"bonds_to_the_slab_Å": {"C1–Mo(s)": [2.09, 2.29], "H2–Mo(s)": [1.75], "N4–Si(s)": [1.76], "N4–Mo(s)": [2.18, 2.21]}, "own_bonds_Å": {"C1–H3": 1.09, "C1–N4": 1.34}, "bader_charge_e": -1.49, "bader_charges_e": {"C1": 0.18, "H2": -0.19, "H3": 0.1, "N4": -1.59}, "work_function_eV": {"clean": 4.92, "with_it": 4.6}, "d_band_centre_of_the_bonded_atoms_when_clean_eV": -0.32, "largest_move_of_a_slab_atom_Å": 0.29, "wavenumbers_cm-1": "491i 258 343 368 380 522 554 824 1032 1315 1723 3045", "structure_Å": "C1 0.00 0.00 0.88; H2 -0.40 -1.85 0.83; H3 0.06 -0.14 1.96; N4 -1.00 0.62 0.25; Mo(s) 0.94 0.80 -0.80; Mo(s) -0.94 -1.31 -0.75; Si(s) -1.96 1.58 -0.87"}}, "run_times": ["a search for a fragment's poses with the learned potential PET-MAD (58 atoms): 194 s on 16 vCPUs (Intel Xeon).", "a search for a step's saddles with the learned potential PET-MAD (58 atoms): 493 s on 16 vCPUs (AMD EPYC).", "rev-vdW-DF2 search for a saddle and its ends in our DFT code, with the learned potential PET-MAD choosing the steps (58 atoms): 430 s on 16 vCPUs (AMD EPYC).", "rev-vdW-DF2 relaxation of a slab in our DFT code (54 atoms): 20 s on 16 vCPUs (AMD EPYC).", "rev-vdW-DF2 single point on a slab in our DFT code, with a search for lower electronic states, 3 runs (54 to 58 atoms): 14 to 391 s each on 16 vCPUs (AMD EPYC, Intel Xeon).", "r²SCAN+rVV10 single point on a slab in our DFT code, with a search for lower electronic states, 2 runs (54 to 58 atoms): 91 to 105 s each on 16 vCPUs (AMD EPYC, Intel Xeon).", "optB88-vdW single point on a slab in our DFT code, with a search for lower electronic states, 2 runs (54 to 58 atoms): 19 to 109 s each on 16 vCPUs (AMD EPYC, Intel Xeon).", "RPBE single point on a slab in our DFT code, with a search for lower electronic states, 2 runs (54 to 58 atoms): 16 to 22 s each on 16 vCPUs (AMD EPYC, Intel Xeon).", "searches for saddles and their ends with a learned potential, and not DFT (58 atoms): 18 s on one shared H100.", "rev-vdW-DF2 force constants of an adsorbate by finite differences in our DFT code (58 atoms): 254 s on 16 vCPUs (AMD EPYC)."]}